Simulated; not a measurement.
{"formula": "RbTl3Ce2S6", "space_group": "C2/m", "property": "band gap", "method": {"name": "HSE06, without phonons or spin–orbit coupling, but for the values that name the coupling", "program": "dft", "known_error": "In our three tests on gaps that end in an empty f level, HSE06 without spin–orbit coupling lay 0 to 1.1 eV above the measured optical gap."}, "notes": ["The change that spin–orbit coupling makes to the gap is from HSE06 made self-consistent with it.", "Coordinates of k are in the reciprocal axes of the conventional cell.", "The remaining notes are on the crystal's structure and ground state.", "r²SCAN leaves the 4f electron of trivalent Ce at the Fermi level, which can make an insulator a metal. A partly filled 4f shell has several states in r²SCAN, and a calculation can end in one that is up to 0.1 eV per atom above the lowest."], "caution": "The crystal's structure or ground state is in some doubt; see the notes after the results.", "values": {"band_gap_eV": 1.25, "gap_type": "indirect", "valence_top_at": "zone-boundary point k = (0, 0, 0.5)", "conduction_bottom_at": "zone-boundary point k = (0.5, 0.5, 0)", "least_direct_gap_eV": 1.36, "least_direct_gap_at": "zone-boundary point k = (0, 0, 0.5)", "band_gap_with_spin_orbit_eV": 1.13, "least_direct_gap_with_spin_orbit_eV": 1.25}, "structure": {"cell": {"a": 19.111, "b": 4.176, "c": 8.757, "beta": 102.35}, "sites": [["Rb", "2a", 0, 0, 0], ["Tl", "2c", 0, 0, 0.5], ["Tl", "4i", 0.3422, 0, 0.172], ["Ce", "4i", 0.3269, 0, 0.6675], ["S", "4i", 0.1781, 0, 0.5543], ["S", "4i", 0.1845, 0, 0.1318], ["S", "4i", 0.4622, 0, 0.7195]], "relaxed_in": "r²SCAN+rVV10", "starting_structure": "a calculated one from the Alexandria database"}, "ground_state": {"method": "r²SCAN+rVV10", "program": "dft", "energy_above_hull_meV_per_atom": 65, "band_gap_eV": 0.49, "band_gap_with_spin_orbit_eV": 0.35, "magnetic_order": "none"}, "notes_on_the_results": {"notes": ["The coupling changes the ground state's gap by at most a third, and on average narrows its direct gaps by under a third of the least one, so the bands are taken not to be inverted by it.", "The remaining notes are on the crystal's structure and ground state.", "Its Ce comes out tetravalent, with no moment, which is doubtful in a compound without N, O, F or Cl: in our tests Ce was trivalent in all 30 such compounds that had a gap and a measured structure, though most of their formulas ask for that. So the real crystal, if it exists, may have moments on Ce, and then a narrower gap or none, whatever the method's usual error."]}, "run_times": {"this_property": ["HSE06 single point with band energies, 3 runs (12 atoms): from 65 s (15 k-points, bands at 8 k-points) to 8.1 min (60 k-points, bands at 6 k-points) on 16 vCPUs, summing to 11 min.", "HSE06+SOC single point with band energies (12 atoms, 36 k-points, bands at 2 k-points): 16 min on 32 vCPUs (Intel Xeon).", "Together these used 11 vCPU-hours."]}}